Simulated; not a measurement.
{"formula": "Pb2Ti3O8", "space_group": "C2/m", "property": "point defect", "of": {"defect": "interstitial Ti"}, "method": {"name": "DD-RSH-CAM supercell at one k-point, with the atoms held where r²SCAN+rVV10 left them after a search in PBEsol, and corrected for its size", "program": "Our DFT code for the hybrid's energies, with VASP 6.6.1 for the search and the defect's orbitals, our DFT code for the band gap and the permittivities, and pydefect 0.10.1 for the correction", "known_error": "This sort of defect wasn't checked systematically, but donors' levels deeper than 0.1 eV were 0.4 eV from measured ones on average, and anion vacancies' 0.2 eV. Those checks against measurement, and any on this hybrid's levels in the notes, took its energies from VASP, and weren't repeated with our DFT code's, which are used here."}, "notes": ["Charges from +4 to +2 were calculated, in a supercell of 65 atoms whose images lie 9.7 Å apart. There, at one mean-value k-point, away from Γ, VASP relaxed seven defect structures with PBEsol, and then, with r²SCAN+rVV10, the best at each charge that the defect held. A relaxation stops, often at its first step in the second functional, once it is predicted to gain under 4 meV more in the first or 8 meV in the second, and that gain is counted. One that runs out of steps may have up to 50 meV left. The size correction (after Kumagai and Oba) uses a static permittivity of 27 to 83 by axis.", "Where Ti has a partly filled d or f shell, its levels are less sure, since its structures and spins come from semilocal functionals, and a hybrid too can misplace such a shell.", "Each charge's spin was chosen at a k-point that splits degenerate levels, and in PBEsol unless another came close there, so a higher one may be the true one. Only its likeliest places were calculated, so a lower one may have been missed. Only the nearest neighbours are listed, so longer bonds may be left out.", "The remaining notes are on the crystal's structure and ground state.", "The gap in r²SCAN+rVV10 is typically 20 to 30% too narrow, by our tests."], "caution": "Some of these results are doubtful; see the notes after them.", "structure": {"cell": {"a": 12.214, "b": 5.999, "c": 5.133, "beta": 109.71}, "sites": [["Pb", "4i", 0.2933, 0, 0.8368], ["Ti", "2a", 0, 0, 0], ["Ti", "4h", 0, 0.2591, 0.5], ["O", "4i", 0.0874, 0, 0.3974], ["O", "4i", 0.4022, 0, 0.5365], ["O", "8j", 0.0905, 0.2273, 0.8908]], "relaxed_in": "r²SCAN+rVV10", "starting_structure": "a calculated one, made by putting other elements into a structure from the Materials Project or the Crystallography Open Database and relaxing it with the learned potential PET-OMat"}, "values": {"host_band_gap_eV": 3.67, "stable_charges": null, "transition_levels": [{"charges": "+4/+3", "above_valence_band_eV": 2.19, "below_conduction_band_eV": 1.48}, {"charges": "+3/+2", "above_valence_band_eV": null, "below_conduction_band_eV": null}, {"charges": "+2/+1", "above_valence_band_eV": null, "below_conduction_band_eV": null}, {"charges": "+1/0", "above_valence_band_eV": null, "below_conduction_band_eV": null}]}, "ground_state": {"method": "r²SCAN+rVV10", "program": "our DFT code", "energy_above_hull_meV_per_atom": 39, "magnetic_order": "none"}, "notes_on_the_results": {"notes": ["VASP then ran DD-RSH-CAM on three of the defect's structures and on the perfect cell, with the atoms held. Those are the states that were stable in r²SCAN or might become so, with any other spin that lay lowest in PBEsol but that neither of the two could hold, and the hybrid hasn't tested any other charge. The valence-band top is the perfect cell's highest level, moved by r²SCAN's step from its k-point to the true top, and the gap of 3.7 eV is DD-RSH-CAM's by our DFT code. These values leave out spin–orbit coupling, which narrows the ground state's gap by 0.06 eV. DD-RSH-CAM's share of exact exchange falls from 100% at short range to 18% at long range, which is the inverse of the crystal's electronic permittivity, and is half way between at 0.4 Å. Where a band edge is made of d levels whose shell isn't full, DD-RSH-CAM's gap can be far too wide: by 1 to 3 eV in the monoxides from MnO to NiO (Liu et al., 2020, J. Phys.: Condens. Matter 32, 015502). In our tests it is 0.7 eV too wide in TiO₂, whose shell is empty, and in LiCoO₂, whose cobalt has no moment, it is 6.5 eV where HSE06 gives 4.2. Our DFT code then ran each of VASP's DD-RSH-CAM supercells again, with its own PAW files, starting from VASP's spins, and sought no other spin. The hybrid's energies and forces, the potentials for its size corrections and the perfect cell's levels are all our DFT code's. VASP's runs give only the shapes and heights of the defect's orbitals, which decide whether a state counts, and the atoms' shares of the spin.", "As the Fermi level rises through the gap, the defect's charge seems to go from +4 to +3, then +2, then +1, then 0. (+4/+3) lies 2.19 eV above the valence-band top and 1.48 eV below the conduction-band bottom. (+3/+2) isn't settled: at a charge of +2, a further electron may well be held like the one before it, but this method can't show by how much. (+2/+1) isn't settled: at a charge of +2, a further electron may well be held like the one before it, but this method can't show by how much. (+1/0) isn't settled: at a charge of +1, a further electron may well be held like the one before it, but this method can't show by how much. It isn't known whether the defect can turn negative.", "Counting from the valence-band top, the study from r²SCAN+rVV10's energies, in HSE06's gap of 2.8 eV, has (+4/+3) at 1.94 eV; (+3/+2) not settled; (+2/+1) not settled; (+1/0) not settled. That puts (+4/+3) 0.87 eV below HSE06's conduction-band bottom. Not all of that study's levels are settled. That study's figures are by VASP.", "At a charge of +4, it has 6 O at 1.96 to 2.04 Å. At a charge of +3, with one unpaired electron and 90% of the atoms' spin on one Ti, it has 6 O at 2.00 to 2.04 Å.", "At a charge of +4, DD-RSH-CAM leaves a force of 0.8 eV/Å, net of any in the perfect cell, on an atom, so that state might gain up to some tenths of an eV by relaxing.", "These further numbers aren't settled. By DD-RSH-CAM's own states, at +4, +3 and +2, (+3/+2) lies 0.56 eV inside the conduction band."]}, "run_times": {"this_property": ["Our DFT code, r²SCAN DFPT permittivity and Born charges with their ground state (13 atoms, 84 k-points, further k-points of its own for the field's response): 13 s on 16 vCPUs (AMD EPYC).", "Our DFT code, RPA@r²SCAN dielectric matrix at one q-point with its ground state (13 atoms, 4 k-points, 738 empty bands, 150 eV screening cutoff): 10 s on 16 vCPUs (AMD EPYC).", "Our DFT code, DD-RSH-CAM single point (13 atoms, 60 k-points): 51 s on 16 vCPUs (AMD EPYC).", "Our DFT code, r²SCAN single point, 2 runs (13 atoms): 8 s (60 k-points) and 14 s (240 k-points) on 4 vCPUs (Intel Xeon 6975P-C).", "Our DFT code, r²SCAN single point with band energies, 3 runs (13 atoms): from 10 s (60 k-points, bands at 10 k-points) to 32 s (60 k-points, bands at 116 k-points) on 4 vCPUs, summing to 56 s.", "Our DFT code, HSE06 single point (13 atoms, 60 k-points): 39 s on 16 vCPUs (AMD EPYC).", "Our DFT code, r²SCAN DFPT Γ-point phonons, permittivity and Born charges with their ground state (13 atoms, 84 k-points, further k-points of its own for the field's response): 1.9 min on 4 vCPUs (Intel Xeon Platinum 8488C).", "pydefect, finite-size charge corrections, 16 runs: 2 to 5 s each on 4 vCPUs (AMD EPYC), summing to 38 s.", "Our DFT code, DD-RSH-CAM single point of a supercell, 4 runs (1 k-point): from 2.1 min (65 atoms) to 7.2 min (66 atoms, spin-polarised) on 4 vCPUs (Intel Xeon), summing to 16 min.", "Its runs, timed or not, include those on the perfect crystal, and the semilocal search for the defect's structures."]}}